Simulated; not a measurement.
{"material": "amorphous Si₅₆C₃₆H₈ at 2.192 g/cm³", "family": "covalent amorphous films", "design": {"base": "Si", "second": "H", "second_percent": 8, "third": "C", "third_percent": 36, "fourth": null, "fourth_percent": 0, "packing": 89}, "nominal_atomic_percent": {"C": 36.0, "H": 8.0, "Si": 56.0}, "method": "One cell of this glass, which learned potentials quenched from the melt and DFT then relaxed. One cell's values scatter about the glass's. Springs hindered gas molecules from forming while it was hot, and where there is Si they also hinder any O from bonding to C or H. The density is an input. So fast a quench leaves far more dangling bonds than a real film has, and the composition may really crystallise or unmix. VASP then calculated the cells in r²SCAN+rVV10 at one k-point, without spin. A cell counts as relaxed if no force is over 0.15 eV/Å. A learned potential proposes how the ions follow a strain or a field, and directions in which it slides are pinned. That can leave one cell's modulus a fifth too high. The moduli are Voigt's averages, an upper bound. Neighbours are counted within 0.4 Å of the sum of their covalent radii but not across four-membered rings, and their means are over the atoms other than hydrogen. The mean bond length averages each kind of bond's median, and leaves out bonds to hydrogen. The formation energy is from the elements' crystals and molecules, whose runs had their own cutoff and k-meshes, with no correction. The electrons' responses are plain r²SCAN's. The spectrum is of independent electrons on a finer mesh, with the empty bands raised by HSE06's shift. The index is at 633 nm, from ε∞ in a finite field, with that spectrum's dispersion. A defect's absorption can pull a cell's index below √ε∞.", "check_against_measurements": {"summary": "Against measurements on deposited films, at their measured densities, this method's mean error, and its root-mean-square error in a change, were: Young's modulus 15% high and 31% (9 cases, and 4 with no value); index 31% high and 76% (10 cases, and 7 with no value); dielectric constant κ 4% low and 23% (13 cases, and 1 with no value). Over amorphous materials of all sorts, they were 1% high and 2% for 50 bond lengths, and 1% high and 13% for 53 coordination numbers. The index did no better than predicting no change. No formation energy or thermal conductivity was compared.", "properties": {"Young's modulus": {"bar": "missed, with an error in a change of 31%, against a bar of 22% and 143% for predicting no change", "least_change_taken_as_resolved": "37%"}, "dielectric constant κ": {"bar": "missed, with an error in a change of 23%, against a bar of 15% and 40% for predicting no change", "least_change_taken_as_resolved": "27%"}, "mean bond length": {"bar": "missed, with an error in a change of 2.7% among films, against a bar of 2% and 22% for predicting no change", "least_change_taken_as_resolved": "4%"}, "mean coordination number": {"bar": "missed, with an error in a change of 13% (15% among films), against a bar of 10% and 69% for predicting no change", "least_change_taken_as_resolved": "17%"}}, "failed": {"refractive index": "an error in a change of 76%, against a bar of 3.5% and 18% for predicting no change"}}, "atoms_in_the_cell": {"C": 38, "H": 8, "Si": 59}, "density_g_per_cm3": 2.192, "youngs_modulus_gpa": 127.067, "mean_coordination": 3.897, "mean_bond_length_angstrom": 2.003, "formation_energy_ev_per_atom": 0.269, "pressure_gpa": -3.848, "bulk_modulus_gpa": 62.978, "shear_modulus_gpa": 54.595, "hse06_gap_between_levels_at_gamma_ev": 0.268, "failures": ["It gave no response to a field. Its gap in r²SCAN is under 0.25 eV, which is too narrow for a finite field."], "structure_from_the_learned_potential": {"cubic_cell_side_angstrom": 11.713, "positions_angstrom": {"C": [[7.006, 5.736, 4.861], [8.829, 4.091, 2.97], [5.563, 7.234, 8.931], [0.647, 11.0, 0.182], [7.909, 8.744, 5.483], [8.329, 6.867, 7.486], [3.983, 10.205, 0.774], [7.085, 9.565, 11.446], [7.0, 3.545, 9.947], [9.501, 4.396, 11.616], [7.077, 1.316, 7.643], [0.05, 2.002, 10.306], [6.9, 2.734, 4.814], [5.946, 0.513, 10.549], [9.311, 11.406, 0.381], [10.392, 2.041, 1.122], [6.421, 10.125, 8.057], [4.214, 2.553, 9.148], [2.99, 7.938, 10.363], [2.794, 0.714, 10.671], [8.383, 9.953, 2.782], [6.067, 2.937, 3.44], [5.965, 11.543, 2.02], [5.062, 7.315, 0.363], [5.793, 8.434, 3.108], [5.252, 7.611, 6.296], [8.704, 3.767, 7.189], [5.662, 4.514, 7.309], [7.895, 6.57, 10.696], [4.338, 1.873, 6.23], [8.686, 0.878, 3.297], [4.439, 2.442, 0.727], [6.275, 11.382, 5.064], [6.427, 4.922, 1.014], [5.649, 5.822, 3.902], [7.312, 2.166, 1.013], [8.863, 1.681, 10.006], [4.322, 4.894, 10.379]], "H": [[3.375, 7.495, 4.21], [2.597, 7.962, 1.396], [11.396, 4.599, 1.972], [3.688, 4.986, 1.31], [0.033, 6.229, 4.792], [1.453, 5.578, 6.886], [10.144, 9.136, 7.208], [3.8, 10.136, 5.68]], "Si": [[8.648, 0.509, 6.953], [10.37, 6.274, 5.355], [2.536, 3.1, 3.498], [9.405, 8.099, 6.443], [7.221, 3.703, 2.108], [9.795, 6.229, 11.02], [10.195, 2.633, 10.994], [7.095, 4.216, 6.097], [4.833, 6.206, 7.478], [7.222, 1.909, 10.907], [4.416, 10.966, 4.606], [10.254, 8.075, 0.708], [5.727, 1.696, 1.926], [7.059, 7.178, 6.095], [7.69, 8.462, 3.607], [10.993, 0.177, 1.124], [2.95, 9.203, 8.899], [8.703, 2.521, 4.217], [4.707, 4.145, 3.983], [6.187, 1.402, 5.923], [4.248, 3.758, 6.254], [3.569, 8.436, 0.369], [5.794, 10.876, 0.206], [5.942, 0.137, 8.632], [8.622, 9.777, 0.904], [9.876, 11.116, 3.261], [7.261, 11.394, 3.363], [9.867, 2.463, 6.266], [2.707, 5.038, 7.474], [7.484, 7.331, 9.073], [4.406, 1.574, 10.73], [2.678, 2.054, 1.402], [7.284, 10.321, 6.3], [3.4, 1.387, 4.708], [9.38, 11.569, 10.145], [1.688, 2.329, 10.929], [2.308, 11.526, 9.102], [9.627, 5.447, 7.431], [4.705, 4.325, 0.446], [4.472, 6.742, 10.374], [6.86, 7.756, 0.074], [10.16, 3.856, 1.627], [4.855, 10.062, 2.525], [11.385, 5.947, 9.285], [0.143, 9.256, 11.424], [4.843, 7.445, 4.433], [7.693, 9.685, 9.558], [2.495, 11.496, 0.531], [8.783, 1.204, 1.439], [1.174, 7.887, 9.75], [7.632, 4.79, 11.228], [2.906, 3.906, 9.583], [8.029, 2.691, 8.594], [5.953, 6.64, 1.966], [5.093, 8.737, 7.874], [8.604, 5.861, 3.833], [0.086, 0.195, 10.012], [3.935, 1.17, 7.941], [5.433, 3.921, 9.118]]}}, "structure_relaxed_by_dft": {"cubic_cell_side_angstrom": 11.713, "positions_angstrom": {"C": [[6.983, 5.725, 4.863], [8.851, 4.064, 2.999], [5.585, 7.239, 8.946], [0.653, 10.98, 0.134], [7.908, 8.75, 5.478], [8.345, 6.855, 7.475], [3.99, 10.207, 0.757], [7.081, 9.543, 11.422], [7.032, 3.534, 9.947], [9.526, 4.394, 11.621], [7.102, 1.315, 7.635], [0.055, 2.017, 10.238], [6.896, 2.733, 4.811], [5.964, 0.514, 10.546], [9.307, 11.396, 0.408], [10.396, 2.042, 1.111], [6.447, 10.125, 8.065], [4.225, 2.554, 9.167], [3.0, 7.929, 10.368], [2.81, 0.715, 10.661], [8.365, 9.93, 2.769], [6.061, 2.941, 3.447], [5.967, 11.528, 2.013], [5.048, 7.311, 0.399], [5.787, 8.437, 3.116], [5.261, 7.614, 6.311], [8.739, 3.757, 7.181], [5.659, 4.506, 7.335], [7.89, 6.549, 10.703], [4.326, 1.877, 6.239], [8.69, 0.843, 3.315], [4.442, 2.43, 0.734], [6.224, 11.374, 5.054], [6.46, 4.925, 1.028], [5.586, 5.822, 3.888], [7.308, 2.168, 1.018], [8.875, 1.653, 10.007], [4.359, 4.895, 10.408]], "H": [[3.347, 7.573, 4.236], [2.579, 7.989, 1.421], [11.425, 4.577, 1.983], [3.728, 4.975, 1.363], [0.028, 6.238, 4.765], [1.456, 5.634, 7.013], [10.133, 9.164, 7.21], [3.76, 10.1, 5.694]], "Si": [[8.602, 0.581, 6.749], [10.372, 6.293, 5.333], [2.517, 3.095, 3.493], [9.4, 8.113, 6.442], [7.234, 3.699, 2.126], [9.781, 6.248, 11.064], [10.224, 2.622, 10.974], [7.081, 4.22, 6.1], [4.859, 6.203, 7.505], [7.229, 1.903, 10.905], [4.363, 10.937, 4.61], [10.26, 8.043, 0.803], [5.722, 1.684, 1.927], [7.061, 7.175, 6.09], [7.672, 8.451, 3.609], [11.037, 0.211, 1.056], [2.98, 9.22, 8.914], [8.697, 2.491, 4.258], [4.686, 4.13, 4.009], [6.154, 1.416, 5.913], [4.245, 3.765, 6.282], [3.564, 8.435, 0.386], [5.799, 10.873, 0.189], [5.951, 0.141, 8.632], [8.604, 9.744, 0.867], [9.819, 11.111, 3.026], [7.228, 11.38, 3.37], [9.949, 2.469, 6.271], [2.735, 5.071, 7.521], [7.502, 7.314, 9.076], [4.416, 1.565, 10.736], [2.656, 2.049, 1.388], [7.259, 10.317, 6.29], [3.415, 1.385, 4.684], [9.422, 11.553, 10.172], [1.684, 2.349, 10.913], [2.308, 11.522, 9.089], [9.624, 5.439, 7.387], [4.729, 4.316, 0.467], [4.493, 6.737, 10.388], [6.833, 7.727, 0.061], [10.171, 3.854, 1.637], [4.844, 10.063, 2.522], [11.238, 6.166, 9.237], [0.103, 9.228, 11.436], [4.818, 7.461, 4.448], [7.733, 9.667, 9.552], [2.502, 11.49, 0.512], [8.776, 1.221, 1.427], [1.182, 7.926, 9.734], [7.651, 4.77, 11.234], [2.94, 3.907, 9.612], [8.056, 2.682, 8.597], [5.909, 6.621, 1.998], [5.117, 8.741, 7.886], [8.584, 5.848, 3.838], [0.097, 0.204, 9.977], [3.94, 1.165, 7.954], [5.451, 3.914, 9.146]]}}, "run_times": ["melt and quenches on learned NEPs in LAMMPS, and an anneal on PET-MAD-S 1.6, 6 runs (105 to 110 atoms): 2,515 to 2,701 s each on 4 vCPUs (Intel Xeon).", "r²SCAN+rVV10 relaxation in VASP, 6 runs (105 to 110 atoms): 324 to 1,068 s each on 16 vCPUs (AMD EPYC, Intel Xeon).", "r²SCAN response to a field in VASP, 3 runs (105 to 110 atoms): 1,860 to 2,554 s each on 16 vCPUs (AMD EPYC).", "r²SCAN response to a field in VASP (again, by damped steps, as the Born charges had missed their sum rule) (105 atoms): 8,225 s on 16 vCPUs (AMD EPYC).", "r²SCAN+rVV10 force constants in VASP, 3 runs (105 to 110 atoms): 699 to 1,003 s each on 16 vCPUs (AMD EPYC).", "r²SCAN+rVV10 elastic constants in VASP, 6 runs (105 to 110 atoms): 854 to 1,481 s each on 16 vCPUs (AMD EPYC, Intel Xeon).", "HSE06 levels in VASP, 4 runs (105 to 110 atoms): 124 to 706 s each on 16 vCPUs (AMD EPYC, Intel Xeon).", "r²SCAN optical spectrum in VASP, 4 runs (105 to 110 atoms): 390 to 1,032 s each on 16 vCPUs (AMD EPYC, Intel Xeon).", "r²SCAN response to a field in VASP, with no result: 49 s on 16 vCPUs (Intel Xeon)."]}